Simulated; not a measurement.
{"formula": "CrF2", "space_group": "P2_1/c", "property": "relaxed structure and ground state", "method": {"name": "vdW-DF3-opt2", "program": "VASP 6.6.1", "in_general": "The crystal is relaxed with density functional theory in VASP, a plane-wave PAW code, using vdW-DF3-opt2, a nonlocal van der Waals functional, with spin. DFT starts from a learned potential's guess (PET-MAD or PET-OMat) where that lies near the starting structure, and from the starting structure too where the guess goes far. A few collinear magnetic orders are tried wherever a moment survives, and the relaxation keeps the starting symmetry unless such an order lowers it. All this is at 0 K, for perfectly ordered crystals, without zero-point energy, spin–orbit coupling or a Hubbard U. VASP gives the energies, forces and stresses, and our own optimiser moves the atoms and the cell, with the stress corrected for the finite cutoff.", "caveats": ["This functional's exchange is a GGA's, which makes a magnetic insulator's gap far too narrow, or closes it. In our test rev-vdW-DF2 gave NiCl₂ 1.0 eV, where HSE06 gave 4.2."]}, "notes": ["This functional's exchange is a GGA's, which makes a magnetic insulator's gap far too narrow, or closes it. In our test rev-vdW-DF2 gave NiCl₂ 1.0 eV, where HSE06 gave 4.2."], "values": {"volume_Å3_per_atom": 13.11, "density_g_per_cm3": 3.8, "formation_energy_eV_per_atom": -2.298, "band_gap_eV": 0.95, "least_direct_gap_eV": 1.09, "magnetic_order": "antiferromagnetic", "net_spin_moment_μB_per_formula_unit": 0.0, "largest_atomic_spin_moment_μB": 3.03}, "structure": {"cell": {"a": 3.604, "b": 4.643, "c": 5.488, "beta": 121.11}, "sites": [["Cr", "2a", 0, 0, 0], ["F", "4e", 0.2441, 0.1974, 0.7935]], "relaxed_in": "vdW-DF3-opt2", "starting_structure": "a measured one from the Crystallography Open Database", "before_relaxation": {"space_group": "P2_1/c", "cell": {"a": 3.505, "b": 4.718, "c": 5.561, "beta": 122.27}, "sites": [["Cr", "2a", 0, 0, 0], ["F", "4e", 0.253, 0.203, 0.797]]}}, "measured": ["Measured at an unlisted temperature: a = 3.505 Å, b = 4.718 Å, c = 5.561 Å and β = 122.27° (Wyckoff, Crystal Structures, volume 1, 1963; COD 9009095). The relaxed volume is 1.1% larger. In the measured cell, the relaxed fractional coordinates put every atom within 0.04 Å of its measured place."], "notes_on_the_results": {"notes": ["Relaxed CrF₂: space group P2_1/c, 6 atoms in the primitive cell, 13.11 Å³ per atom, 3.80 g/cm³", "Neighbours: Cr has 6 F (2 at 1.97, 2 at 1.98 and 2 at 2.52 Å) [CrF₆ octahedron, uneven bonds, angles 74 to 106°]. F has 3 Cr (1 at 1.97, 1 at 1.98 and 1 at 2.52 Å, the nearest two 131° apart). The shortest Cr–Cr distance is 3.59 Å.", "The strongest bonds, judged by their lengths, form layers, but the longer bonds between those, of which the shortest is Cr–F at 2.52 Å, add up to enough for the network to count as three-dimensional. They wouldn't if all were about 0.1 Å longer, so calling it three-dimensional says little about how firmly the layers hold.", "Formation energy: −2.298 eV per atom, from antiferromagnetic bcc Cr (space group Im-3m) and F₂ molecules.", "Magnetism: undecided, since the lowest states are too close to rank with confidence. One has a net moment of 4.0 μB per formula unit, and the results here are for another, which is antiferromagnetic, with no net moment. Spins are opposed in 1/3 of the Cr–Cr pairs at 3.60 Å and in half at 3.96 Å. The spins form alternating (011) layers, 3.3 Å apart. The moments within atomic spheres, whose radii are about 0.4 of each atom's shortest bond and so grow with it, are Cr ±3.03 and ±3.00 μB.", "This is the lowest state found from ten collinear starts. On the structure relaxed from parallel spins, rougher runs with fewer k-points give the states these energies in meV per Cr, by the share of Cr–Cr pairs that are opposed: this order (none at 3.58 Å, half at 3.61 Å, all at 4.67 Å and all at 4.77 Å), −3.9; none at 3.58 Å, half at 3.61 Å, none at 4.67 Å and all at 4.77 Å, −0.5; none at 3.58 Å, all at 3.61 Å, none at 4.67 Å and none at 4.77 Å, −0.4; none at 3.58 Å, half at 3.61 Å, all at 4.67 Å and none at 4.77 Å, −0.1; parallel, 0; all at 3.58 Å, all at 3.61 Å, none at 4.67 Å and all at 4.77 Å, +5.3. With each relaxed and with the full k-points, this state lies 1.8 meV per Cr below parallel spins. The gap depends on the order: in vdW-DF3-opt2 and on the same k-points, the other state, with a net moment of 4.0 μB per formula unit, has a gap that is 0.17 eV narrower. In the rougher runs, an opposed order at −0.4 meV per Cr has a gap in vdW-DF3-opt2 that is 0.33 eV wider than parallel spins'. The list leaves out further states, from +7.4 up.", "This order strains the crystal by up to 0.3%, which is averaged out in the structure above.", "Band gap (vdW-DF3-opt2): 0.95 eV, indirect. The least direct gap is 1.09 eV. That is in the zone of the magnetic cell, which is twice as large as the crystal's primitive cell and folds its bands."]}, "run_times": {"this_calculation": ["VASP, vdW-DF3-opt2 single point, 15 runs (spin-polarised): from 34 s (6 atoms, 120 k-points, light settings) to 1.7 min (12 atoms, 60 k-points, light settings) on 16 vCPUs, summing to 16 min.", "The learned potential PET-OMat, finite-difference Hessian to precondition DFT's relaxation, 4 runs: from 8 s (6 atoms) to 11 s (12 atoms) on 4 vCPUs (AMD EPYC), summing to 37 s.", "VASP, vdW-DF3-opt2 relaxation, 4 runs (spin-polarised): from 3.7 min (6 atoms, 270 k-points, 3 steps) to 10 min (12 atoms, 135 k-points, 3 steps) on 16 vCPUs, summing to 28 min.", "VASP, vdW-DF3-opt2 single point with band energies (12 atoms, 135 k-points, bands at 463 k-points, spin-polarised): 24 min on 16 vCPUs (AMD EPYC).", "Together these used 18 vCPU-hours."]}}